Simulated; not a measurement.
{"formula": "MgZn7O8", "space_group": "Cm", "property": "point defect", "of": {"defect": "interstitial O"}, "method": {"name": "r²SCAN supercell at one k-point, searched from several starting structures in PBEsol, corrected for its size, and set against HSE06's band edges", "program": "VASP 6.6.1, with our DFT code for the band edges and the permittivity, and pydefect 0.10.1 for the correction", "known_error": "This sort of defect wasn't checked systematically, but donors' levels deeper than 0.1 eV were 0.4 eV from measured ones on average, and anion vacancies' 0.6 eV; formation energies were 0.5 eV off for Schottky and Frenkel pairs, nearly all in halides, and a like calculation of neutral oxygen vacancies was 0.8 eV off."}, "notes": ["Charges from +2 to −2 were calculated, in a supercell of 64 atoms whose images lie 10.0 Å apart. There, at one mean-value k-point, away from Γ, VASP relaxed 18 defect structures with PBEsol, and then, with r²SCAN, the best at each charge that the defect held. A relaxation stops, often at its first step in the second functional, once it is predicted to gain under 4 meV more in the first or 8 meV in the second, and that gain is counted. One that runs out of steps may have up to 50 meV left. The size correction (after Kumagai and Oba) uses a static permittivity of 8.2 to 9.1 by axis.", "O₂ is taken as no richer than at 1000 K and 1 bar, and all else is at 0 K.", "The remaining notes are on the crystal's structure and ground state.", "The gap of an oxide of Zn, Cd, In or tetravalent Sn in r²SCAN is often half the real one."], "caution": "Some of these results are doubtful; see the notes after them.", "structure": {"cell": {"a": 10.398, "b": 6.478, "c": 7.649, "beta": 132.82}, "sites": [["Mg", "2a", 0, 0, 0], ["Zn", "2a", 0.0854, 0, 0.6678], ["Zn", "2a", 0.5023, 0, 0.0019], ["Zn", "2a", 0.5832, 0, 0.6656], ["Zn", "4b", 0.2499, 0.2514, 0.4994], ["Zn", "4b", 0.3349, 0.2482, 0.167], ["O", "2a", 0.1894, 0, 0.9999], ["O", "2a", 0.2754, 0, 0.6672], ["O", "2a", 0.6926, 0, 0.0006], ["O", "2a", 0.775, 0, 0.6682], ["O", "4b", 0.0245, 0.2493, 0.166], ["O", "4b", 0.441, 0.2505, 0.5001]], "relaxed_in": "r²SCAN", "starting_structure": "an ordered model of a disordered alloy, made by putting other elements into a structure from the Materials Project or the Crystallography Open Database and relaxing it with the learned potential PET-OMat"}, "values": {"host_band_gap_eV": 2.82, "stable_charges": [1, 0, -2], "further_charges_may_be_stable": true, "transition_levels": [{"charges": "+1/0", "above_valence_band_eV": 0.8, "below_conduction_band_eV": 2.02}, {"charges": "0/-2", "above_valence_band_eV": 2.57, "below_conduction_band_eV": 0.24}], "formation_energy_with_fermi_level_at_valence_band_top_eV": {"+1": 2.14, "0": 2.94, "-1": 5.53, "-2": 8.08}, "formation_energy_with_fermi_level_in_mid_gap_eV": 2.94, "growth_for_these_energies": {"favours_the_defect": "most", "chemical_potentials_from_elements_at_0_K_eV": {"O": -1.1}, "in_equilibrium_with": ["the phases into which the crystal would decompose, in its place", "O₂ gas at 1000 K and 1 bar"]}, "opposite_growth": {"chemical_potentials_from_elements_at_0_K_eV": {"O": -3.27}, "in_equilibrium_with": ["the phases into which the crystal would decompose, in its place", "elemental Zn", "solid MgO from the Materials Project"], "adds_to_formation_energy_eV": 2.17}, "unpaired_electrons": {"+1": 1, "0": 0, "-2": 0}, "capture_of_a_carrier": {"charge_before": 1, "captures": "electron", "zero_phonon_line_eV": 2.02, "relaxation_energy_eV": 0.62, "mean_phonon_energy_meV": 94, "huang_rhys_factor": 6.6, "classical_barrier_to_nonradiative_capture_eV": 0.79, "emission_peak_if_radiative_eV": 1.4, "emission_width_at_300_K_eV": 0.58}}, "ground_state": {"method": "r²SCAN", "program": "our DFT code", "energy_above_hull_meV_per_atom": 12, "magnetic_order": "none"}, "notes_on_the_results": {"notes": ["Aligned by the mean electrostatic potential, HSE06's valence-band top lies 0.92 eV below r²SCAN's, and its conduction-band bottom 0.36 eV above r²SCAN's, whose gap is 1.54 eV with the supercell's settings. Unless it is said below, a deep level stays put while those edges move, so its depth changes by that edge's shift.", "The level (0/−2) takes more than one electron at once, but there the charge −1 lies 0.02 eV higher, so near that a negative U isn't shown.", "At a charge of −2, it has 1 Mg at 1.99 Å, 5 Zn at 2.01 to 2.26 Å and 1 O at 2.42 Å. At a charge of 0, it has 1 O at 1.49 Å, and one O atom has moved 0.8 Å away from it. At a charge of +1, with one unpaired electron and 59% of the atoms' spin on two O, it has 1 O at 1.38 Å, and one O atom has moved 0.8 Å away from it.", "These energies put the crystal 12 meV per atom above its competing phases of other formulas, which is within the functional's error, so it is taken as level with them, which narrows the chemical potentials' range or fixes them. From its element at 0 K, whatever else that would form, it costs 1.10 eV less.", "At a charge of +1 the defect can capture an electron from the conduction-band bottom, which frees 2.02 eV. The atoms then move, by 1.6 amu^½ Å in mass-weighted distance, and give 0.62 eV to phonons, so the emission peaks at 1.40 eV. Of that relaxation, 0.26 eV is the correction for the cell's size, mostly for the ions' polarisation beyond it. The motion and its forces are only those within the cell. By the forces that set off that motion, the phonons' mean energy is 94 meV, and so the Huang–Rhys factor is 6.6. That makes the band 0.57 eV wide at half its height in the cold, and 0.58 eV at 300 K. The two states' parabolas cross 0.79 eV up, which is the classical barrier to capture without light. Any error in HSE06's gap passes into these energies. Stiff modes rule the phonons' mean energy, so the Huang–Rhys factor is a lower bound. In our tests in GaN, this method's emission peaks were 0.15 to 0.9 eV too low.", "That near the conduction-band bottom, and at so high a charge, (0/−2) may not lie in the gap at all, given the error of the correction for the cell's size.", "With the Fermi level at the valence-band top, the formation energy is 5.14 eV at a charge of +2. By these runs that charge is never stable, and in a larger cell the defect may not keep it.", "The level (+1/0) lies inside r²SCAN's own valence band, and would leave the gap if it moved with that edge to HSE06's. The level (0/−2) lies inside r²SCAN's own conduction band, and would leave the gap if it moved with that edge to HSE06's. Each charge's spin was chosen in PBEsol, at a k-point that splits degenerate levels, so a higher one may be the true one. Only its likeliest places were calculated, so a lower one may have been missed. Only the nearest neighbours are listed, so longer bonds may be left out. HSE06 often makes so wide a gap too narrow, by a few tenths of an eV or, in the widest, by over 2 eV, so levels may lie further from one edge or both than is given, and one just inside the true gap may be missed. The edges' error also passes into the formation energies of charged states, and of those with a shallow or localised carrier."]}, "run_times": {"this_property": ["Our DFT code, r²SCAN single point (16 atoms, 45 k-points): 9 s on 4 vCPUs (AMD EPYC 9R45).", "Our DFT code, HSE06 single point (16 atoms, 45 k-points): 49 s on 16 vCPUs (Intel Xeon 6975P-C).", "Our DFT code, r²SCAN single point with band energies (16 atoms, 100 k-points, bands at 4 k-points): 26 s on 4 vCPUs (Intel Xeon 6975P-C).", "Our DFT code, r²SCAN DFPT Γ-point phonons, permittivity and Born charges with their ground state (16 atoms, 96 k-points, 336-point k-mesh for the density and further k-points of its own for the field's response): 19 min on 4 vCPUs (Intel Xeon Platinum 8488C).", "pydefect, finite-size charge corrections, 24 runs: 2 to 5 s each on 4 vCPUs, summing to 66 s.", "Its runs, timed or not, include those on the perfect crystal, and any on an element, but not those behind its hull of competing phases."]}}